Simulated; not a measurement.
{"formula": "Na2PdSe2", "space_group": "Cmc2_1", "property": "piezoelectric response", "method": {"name": "r²SCAN, from the Berry phases and stresses of strained cells, the Born charges and the vibrations at Γ, at 0 K", "program": "dft", "known_error": "In our tests of r²SCAN on three crystals like wurtzite, d₃₃ was 2 to 20% from the measured one, and a soft crystal's coefficients, or those whose electrons' and atoms' parts largely cancel, can be much further off."}, "notes": ["The coefficients are the independent ones of one domain, in Voigt's notation, with x along a and y in the plane of a and b. e is for a held strain, and d for a free crystal. Both change sign in the inverted crystal."], "values": {"largest_longitudinal_e_C_per_m2": 0.08, "largest_longitudinal_d_pC_per_N": 5.6, "largest_shear_d_pC_per_N": 13.4, "size_of_hydrostatic_d_pC_per_N": 0.6, "largest_longitudinal_g_mV_m_per_N": 41.7, "largest_thickness_coupling_k2_percent": 0.1, "largest_shear_thickness_coupling_k2_percent": 0.9, "largest_clamped_film_e31f_C_per_m2": 0.14, "largest_harvesting_figure_GPa": 0.13, "e_C_per_m2": {"e15": -0.11, "e24": -0.07, "e31": 0.02, "e32": 0.08, "e33": -0.02}, "d_pC_per_N": {"d15": -13.4, "d24": -3.8, "d31": 0.0, "d32": 2.7, "d33": -2.0}, "elastic_constants_GPa": {"C11": 103, "C12": 22.8, "C13": 20.5, "C22": 49.3, "C23": 26.6, "C33": 46.8, "C44": 17.7, "C55": 8.0, "C66": 13.0}}, "structure": {"cell": {"a": 3.711, "b": 10.707, "c": 11.319}, "sites": [["Na", "4a", 0, 0.0634, 0], ["Na", "4a", 0, 0.3242, 0.2205], ["Pd", "4a", 0, 0.3648, 0.8788], ["Se", "4a", 0, 0.0468, 0.2592], ["Se", "4a", 0, 0.2225, 0.4998]], "relaxed_in": "r²SCAN", "starting_structure": "a calculated one from the Materials Project"}, "ground_state": {"method": "r²SCAN", "program": "dft", "energy_above_hull_meV_per_atom": 0, "magnetic_order": "none"}, "notes_on_the_results": {"notes": ["The longitudinal e is largest in size along (x, y, z) = (0.79, 0.00, 0.62), at −0.08 C/m². Of that, +0.02 comes from the electrons with the atoms held, and −0.10 from the atoms' shifts, to which the vibration at 111 cm⁻¹ (87% Na, by kinetic energy) gives −0.23.", "A plate's most nearly longitudinal thickness vibration has a coupling k² of up to 0.1%, with the plate's normal along (x, y, z) = (0.58, 0.00, 0.82). Along it, the static permittivity with the cell held is 13.8, and the stiffness against stretching is 48 GPa. A shear thickness vibration's k² is up to 0.9%, with the normal along a. Its motion is along (x, y, z) = (0.00, 0.00, 1.00), with an e of 0.11 C/m² in size and a stiffness at zero field of 8.0 GPa. The static permittivity along that normal is 17.3.", "In a film that its substrate holds in the plane, the transverse coefficient e₃₁,f, which is the charge on its faces for a stretch in the plane, is up to 0.14 C/m² in size, with the film's normal along (x, y, z) = (0.88, 0.00, 0.48). With that normal, e₃₁,f is +0.14 C/m² for a stretch along (x, y, z) = (−0.48, 0.00, 0.88), against +0.10 for one across that. Of the +0.14, −0.03 comes from the electrons with the atoms held, and +0.17 from the atoms' shifts, to which the vibration at 111 cm⁻¹ (87% Na, by kinetic energy) gives +0.40. The harvesting figure e₃₁,f²/ε is up to 0.13 GPa, with the normal along (x, y, z) = (0.85, 0.00, 0.52), where e₃₁,f is 0.13 C/m² in size and the film's relative permittivity is 15.9.", "In size, the largest longitudinal d is 5.6 pC/N, along (x, y, z) = (0.78, 0.00, 0.63). The largest voltage coefficient g of a plate with electrodes on its faces, which is d over the free crystal's permittivity, both along its normal, is 41.7 mV m/N, along (x, y, z) = (0.73, 0.00, 0.69). The largest shear coefficient of any cut is 13.4 pC/N in size, with the field along a, and the shear in a plane that contains the field. The hydrostatic coefficient, which is the polarisation that an equal pressure on all sides gives, is 0.6 pC/N in size. For a field along the polar axis, in whichever sense gives the larger result, the least of the three principal strain coefficients is −2.0 pC/N.", "The remaining notes are on the crystal's structure and ground state.", "An estimate puts this formula's other structure higher. It rests on a stored DFT result in the DFT code's r²SCAN+rVV10, shifted by a fit to the scale of the DFT code's r²SCAN. Only the shift depends on a structure that a learned potential relaxed.", "At its size, the gap in r²SCAN is typically 20 to 40% too narrow, by our tests, and can be under half the real one."]}, "run_times": {"this_property": ["r²SCAN DFPT Γ-point phonons, permittivity and Born charges with their ground state (10 atoms, 96 k-points, further k-points of its own for the field's response): 48 s on 16 vCPUs (AMD EPYC).", "r²SCAN single point with Berry-phase polarisation, 7 runs (10 atoms, 243 k-points): 25 to 37 s each on 4 vCPUs (AMD EPYC), summing to 3.8 min.", "Together these used 28 vCPU-minutes."]}}